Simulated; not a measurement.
{"formula": "Ca2Cu(PO4)2", "space_group": "P-1", "property": "electronic permittivity and Born charges", "method": {"name": "HSE06 perturbation theory, with the ions held, on the structure from r²SCAN, in its magnetic order", "program": "dft", "known_error": "In our tests of HSE06 on 15 magnetic insulators, beside four in which it gave no value or didn't finish, the electronic permittivity was typically 6% from the measured one, and no crystal's mean error was much over 10%, except in two compounds of Eu, whose values were 20 and 51% too high."}, "notes": ["The indices and the reflectance, at normal incidence, hold well below the gap and above the vibrations, and the polarisability is by Clausius and Mossotti's relation. A single permittivity is a mean over directions, and the single index and the reflectance follow from the mean electronic permittivity. The principal indices are listed lowest first, and the birefringence is their spread.", "Tensors have x along a and y in the plane of a and b, and a Born tensor is that of the atom at its site's listed position, with a row for each direction of the field. An element's sites are numbered in the structure's order.", "The structure's stability wasn't tested in HSE06.", "The remaining notes are on the crystal's structure and ground state.", "r²SCAN can choose the wrong magnetic order, or give one to a crystal that really has none."], "caution": "The crystal's structure or ground state is in some doubt; see the notes after the results.", "values": {"electronic_permittivity": 2.69, "refractive_index": 1.64, "principal_refractive_indices": [1.587, 1.662, 1.672], "birefringence": 0.085, "reflectance_below_the_gap": 0.059, "electronic_polarisability_Å3_per_formula_unit": 14.5, "electronic_permittivity_tensor": [[2.78, 0.01, 0.04], [0.01, 2.67, -0.12], [0.04, -0.12, 2.63]], "born_charges_e": [{"site": "Ca", "mean": 2.43, "tensor": [[2.15, -0.03, 0.07], [-0.1, 2.51, 0.03], [0.08, 0.05, 2.62]]}, {"site": "Cu", "mean": 1.92, "tensor": [[2.54, 0.03, 0.29], [0.07, 1.9, -0.48], [0.06, -0.64, 1.33]]}, {"site": "P", "mean": 3.31, "tensor": [[3.58, 0.11, -0.27], [0.05, 3.04, -0.34], [0.17, -0.08, 3.33]]}, {"site": "O1", "mean": -1.7, "tensor": [[-1.69, 0.19, -0.11], [0.22, -1.82, 0.45], [-0.15, 0.35, -1.58]]}, {"site": "O2", "mean": -1.66, "tensor": [[-1.73, -0.31, 0.56], [-0.27, -1.27, 0.02], [0.36, -0.01, -1.96]]}, {"site": "O3", "mean": -1.66, "tensor": [[-2.4, 0.12, -0.35], [0.1, -1.38, 0.37], [-0.4, 0.35, -1.22]]}, {"site": "O4", "mean": -1.69, "tensor": [[-1.17, -0.1, -0.06], [-0.04, -2.03, -0.29], [-0.07, -0.34, -1.85]]}]}, "structure": {"cell": {"a": 4.738, "b": 5.74, "c": 6.654, "alpha": 78.03, "beta": 87.63, "gamma": 72.13}, "sites": [["Ca", "2i", 0.3044, 0.313, 0.3262], ["Cu", "1a", 0, 0, 0], ["P", "2i", 0.3771, 0.2833, 0.7952], ["O", "2i", 0.2288, 0.5449, 0.663], ["O", "2i", 0.2211, 0.2331, 1.0013], ["O", "2i", 0.3044, 0.7195, 0.1559], ["O", "2i", 0.3737, 0.0881, 0.6704]], "relaxed_in": "r²SCAN", "starting_structure": "a calculated one from the Open Quantum Materials Database"}, "ground_state": {"method": "r²SCAN", "program": "dft", "energy_above_hull_meV_per_atom": 0, "magnetic_order": "ferromagnetic", "kind_of_order_is_decided_in_this_method": false}, "notes_on_the_results": {"notes": ["The remaining notes are on the crystal's structure and ground state.", "The magnetic order is undecided, since the lowest states are too close to rank with confidence.", "Without a U, the gap in r²SCAN of a compound with moments on an open d shell can be several times too narrow."]}, "run_times": {"this_property": ["HSE06 single point (13 atoms, 36 k-points, spin-polarised): 29 s on 16 vCPUs (Intel Xeon).", "HSE06 DFPT permittivity and Born charges with their ground state (13 atoms, 36 k-points, further k-points of its own for the field's response, spin-polarised): 5.6 min on 32 vCPUs (Intel Xeon).", "Together these used 3.1 vCPU-hours."]}}